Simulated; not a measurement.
{"formula": "RbBa3BiO6", "space_group": "R-3c", "property": "relaxed structure and formation energy", "method": {"name": "r²SCAN", "program": "dft", "known_error": "On oxides and halides in our tests, it missed measured formation enthalpies by 0.07 eV per atom and volumes by 1% on average. Its competing phases and elements may have used any of our builds. Put on one zero, their energies agreed within 0.13 meV per atom in nine of ten, but about one magnetic run in fifty ended in another state."}, "notes": ["A learned potential took the relaxation's first steps, and DFT finished it. No distortion of lower symmetry was looked for, except any that an order of spins or orbitals brings, so the crystal may be unstable against one.", "The values with spin–orbit coupling rest on a further run, with no atom moved. All the others leave it out. In our tests on four compounds of Pb, formation energies lay 0.12 eV per atom below measured enthalpies on average without the coupling, and 0.03 below with it.", "The hull is built from a list of measured and predicted phases of these elements, in the same method. Most of those were relaxed by a learned potential and then loosely by DFT, which in a few left the potential's cell as it was.", "Without spin–orbit coupling, which lowers free atoms of Tl, Pb, Bi and Po, the cohesive energy is too high.", "The formation energy is relative to bcc Rb, bcc Ba, rhombohedral Bi and O₂ molecules.", "Our list of phases has no other structure of this formula, so none was compared.", "The gap in r²SCAN is typically 20 to 30% too narrow, by our tests."], "values": {"formation_energy_eV_per_atom": -2.204, "energy_above_hull_meV_per_atom": 0, "cohesive_energy_eV_per_atom": 4.58, "band_gap_eV": 2.14, "gap_is_direct": false, "least_direct_gap_eV": 2.21, "density_g_per_cm3": 6.53, "volume_Å3_per_atom": 18.56, "magnetic_order": "none", "formation_energy_with_spin_orbit_eV_per_atom": -2.165, "band_gap_with_spin_orbit_eV": 2.17, "least_direct_gap_with_spin_orbit_eV": 2.23, "dimensions_of_bonding": 3, "is_polar": false, "nearest_neighbours_Å": {"Bi–O": 2.15, "Rb–O": 2.76, "Ba–O": 2.78}, "neighbours": {"Rb": "6 O at 2.76 Å", "Ba": "8 O at 2.78 to 3.01 Å", "Bi": "6 O at 2.15 Å [BiO₆ octahedron]", "O": "1 Bi at 2.15 Å, 1 Rb at 2.76 Å and 4 Ba at 2.78 to 3.01 Å"}, "shortest_distances_of_other_pairs_Å": {"Rb–Bi": 3.31, "Ba–Bi": 3.52, "Rb–Ba": 3.67}, "lowest_mixture_of_other_formulas": [{"formula": "RbBa2BiO5", "space_group": "Immm", "share_of_atoms": 0.818, "formation_energy_eV_per_atom": -2.059, "structure_is_from": "Alexandria"}, {"formula": "BaO", "space_group": "Fm-3m", "share_of_atoms": 0.182, "formation_energy_eV_per_atom": -2.759, "structure_is_from": "the Materials Project"}], "energy_above_that_mixture_meV_per_atom": -18}, "structure": {"cell": {"a": 10.344, "c": 13.22}, "sites": [["Rb", "6a", 0, 0, 0.25], ["Ba", "18e", 0.3548, 0, 0.25], ["Bi", "6b", 0, 0, 0], ["O", "36f", 0.0241, 0.1833, 0.4093]], "relaxed_in": "r²SCAN", "before_relaxation": {"source": "a guess, made by putting other elements into another crystal's structure, and relaxing or resizing it with learned potentials", "space_group": "R-3c", "cell": {"a": 10.344, "c": 13.207}, "sites": [["Rb", "6a", 0, 0, 0.25], ["Ba", "18e", 0.3535, 0, 0.25], ["Bi", "6b", 0, 0, 0], ["O", "36f", 0.0245, 0.1842, 0.4093]]}}, "notes_on_the_results": {"notes": ["Through its 8 O, Ba shares faces with 4 Ba and 2 Bi, edges with 4 Ba, and corners with 4 Ba and 2 Bi. Through its 6 O, Bi shares faces with 6 Ba, and corners with 6 Ba. That count leaves out Rb.", "The relaxed crystal is itself among the listed phases, one built by analogy with a form of NaBa₃BiO₆.", "No moments survive from a start with parallel spins.", "The band gap is indirect, from the zone-boundary point k = (0, 0.5, 1) to Γ. The least direct gap lies at Γ. Here k is in the reciprocal axes of the conventional cell."]}, "run_times": {"relaxation_and_ground_state": ["The learned potential PET-MAD, first guess at the structure, which DFT may not use (22 atoms): 11 s on 4 vCPUs (AMD EPYC).", "r²SCAN single point, 3 runs (22 atoms): from 16 s (108 k-points) to 34 s (3×3×3 k-mesh, spin-polarised) on 4 vCPUs (Intel Xeon), summing to 67 s.", "r²SCAN relaxation (22 atoms, 3×3×3 k-mesh, 5 steps): 7 s on 16 vCPUs (Intel Xeon).", "r²SCAN single point with band energies (22 atoms, 3×3×3 k-mesh, bands at 23 k-points): 9 s on 16 vCPUs (Intel Xeon).", "r²SCAN single point with band energies (22 atoms, 3×3×3 k-mesh, bands at 8 k-points): 16 s on 4 vCPUs (Intel Xeon).", "r²SCAN+SOC single point with band energies (22 atoms, 3×3×3 k-mesh, bands at 9 k-points): 11 s on 16 vCPUs (AMD EPYC).", "Together these used 13 vCPU-minutes."]}}